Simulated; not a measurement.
{"formula": "Rb2CdCl4", "space_group": "I4/mmm", "property": "point defect", "of": {"defect": "Cl vacancy", "site": ["Cl", "4e", 0, 0, 0.1613]}, "method": {"name": "r²SCAN+rVV10 supercell at one k-point, searched from several starting structures in PBEsol, corrected for its size, and set against HSE06's band edges", "program": "VASP 6.6.1, with our DFT code for the band edges and the permittivity, and pydefect 0.10.1 for the correction", "known_error": "Seven anion vacancies' levels were 0.6 eV from measured ones on average; formation energies were 0.5 eV off for Schottky and Frenkel pairs, nearly all in halides, and a like calculation of neutral oxygen vacancies was 0.8 eV off."}, "notes": ["Charges from +1 to −1 were calculated, in a supercell of 56 atoms whose images lie 10.3 Å apart. There, at one mean-value k-point, away from Γ, VASP relaxed seven defect structures with PBEsol, and then, with r²SCAN+rVV10, the best at each charge that the defect held. A relaxation stops, often at its first step in the second functional, once it is predicted to gain under 4 meV more in the first or 8 meV in the second, and that gain is counted. One that runs out of steps may have up to 50 meV left. The size correction (after Kumagai and Oba) uses a static permittivity of 5.1 to 11.2 by axis. Of two sites it is on the one that is lowest at a charge of +1, by 0.15 eV in PBEsol. Its other charges were started only there, and on another site its levels may differ.", "The remaining notes are on the crystal's structure and ground state.", "The gap of a halide in r²SCAN+rVV10 is typically 25 to 35% too narrow, by our tests."], "caution": "Some of these results are doubtful; see the notes after them.", "structure": {"cell": {"a": 5.17, "c": 16.116}, "sites": [["Rb", "4e", 0, 0, 0.3605], ["Cd", "2a", 0, 0, 0], ["Cl", "4c", 0, 0.5, 0], ["Cl", "4e", 0, 0, 0.1613]], "relaxed_in": "r²SCAN+rVV10", "starting_structure": "a calculated one from the Materials Project"}, "values": {"host_band_gap_eV": 4.58, "stable_charges": null, "transition_levels": [{"charges": "+1/0", "above_valence_band_eV": null, "below_conduction_band_eV": null}, {"charges": "0/-1", "above_valence_band_eV": null, "below_conduction_band_eV": null}], "formation_energy_with_fermi_level_at_valence_band_top_eV": {"+1": -2.42, "0": null, "-1": 4.85}, "formation_energy_with_fermi_level_in_mid_gap_eV": -0.13, "growth_for_these_energies": {"favours_the_defect": "most", "chemical_potentials_from_elements_at_0_K_eV": {"Cl": -2.26}, "in_equilibrium_with": ["the phases into which the crystal would decompose, in its place", "elemental Cd", "solid Rb₄CdCl₆ from the Materials Project", "solid RbCdCl₃ from the Materials Project"]}, "opposite_growth": {"chemical_potentials_from_elements_at_0_K_eV": {"Cl": -1.2}, "in_equilibrium_with": ["the phases into which the crystal would decompose, in its place", "Cl₂ gas at 1000 K and 1 bar"], "adds_to_formation_energy_eV": 1.06}, "unpaired_electrons": {"+1": 0, "0": 1, "-1": 0}}, "ground_state": {"method": "r²SCAN+rVV10", "program": "our DFT code", "energy_above_hull_meV_per_atom": 16, "magnetic_order": "none"}, "notes_on_the_results": {"notes": ["Aligned by the mean electrostatic potential, HSE06's valence-band top lies 0.51 eV below r²SCAN+rVV10's, and its conduction-band bottom 0.25 eV above r²SCAN+rVV10's, whose gap is 3.82 eV with the supercell's settings. Unless it is said below, a deep level stays put while those edges move, so its depth changes by that edge's shift.", "At a charge of +1, its nearest Cd (at first 2.60 Å away) moves about 0.35 Å outwards. At a charge of −1, one Cd atom nearby moves 2.0 Å, into the empty site, and then has 4 Cl at 3.11 to 3.23 Å and 2 Rb at 3.73 to 3.77 Å. At a charge of 0 the defect has the localised electron. 46% of its orbital is on one Cd, with 27% in all on four Cl nearby. The Cd's 5 bonds to Cl, of 2.46 to 2.57 Å, lengthen by between 0.09 and 0.29 Å. The Cd moves 0.69 Å relative to those neighbours.", "These energies put the crystal 16 meV per atom above its competing phases of other formulas, which is within the functional's error, so it is taken as level with them, which narrows the chemical potentials' range or fixes them.", "The following capture's numbers are only for information, and aren't settled, since the energy of one of its two charges isn't. At a charge of 0 the defect can capture a hole from the valence-band top, which frees 3.58 eV. The atoms then move, by 9.0 amu^½ Å in mass-weighted distance, and give 1.54 eV to phonons, so the emission peaks at 2.05 eV. Of that relaxation, 0.42 eV is the correction for the cell's size, mostly for the ions' polarisation beyond it. The motion and its forces are only those within the cell. By the forces that set off that motion, the phonons' mean energy is 22 meV, and so the Huang–Rhys factor is 71. That makes the band 0.43 eV wide at half its height in the cold, and 0.68 eV at 300 K. The two states' parabolas cross 0.68 eV up, which is the classical barrier to capture without light. Any error in HSE06's gap passes into these energies.", "At a charge of 0 the electron is loosely trapped. In our tests such ones came out up to 1.1 eV deeper than in HSE06, so that charge's energy and levels aren't settled.", "These numbers aren't settled, and are only for information. The charges that came out stable are +1, 0 and −1. With the Fermi level at the valence-band top, the formation energy came out at 1.16 eV at a charge of 0. A localised carrier's energy is from an orbital of the distorted cell without it, and moves with its band edge from r²SCAN to HSE06. Counted from the valence-band top, the runs put the level (+1/0) at 3.58 eV and the level (0/−1) at 3.69 eV.", "Cl₂ is taken as no richer than at 1000 K and 1 bar, and all else is at 0 K. With the Fermi level less than 2.42 eV above the valence-band top its energy is below zero, so it would form until it had pushed the Fermi level back.", "At a charge of −1 it has in effect become Cd on Cl's site beside a vacancy of Cd. No barrier to that change was calculated, so a plain vacancy may persist, with other levels. Only the nearest neighbours are listed, so longer bonds may be left out. HSE06 often makes so wide a gap too narrow, by a few tenths of an eV or, in the widest, by over 2 eV, so levels may lie further from one edge or both than is given, and one just inside the true gap may be missed. The edges' error also passes into the formation energies of charged states, and of those with a shallow or localised carrier.", "The remaining notes are on the crystal's structure and ground state.", "Learned potentials relaxed some other structures of this formula and put them higher, and DFT didn't calculate them, so one may still be lower."]}, "run_times": {"this_property": ["Our DFT code, r²SCAN single point, 2 runs (7 atoms): 6 s (75 k-points) and 11 s (200 k-points) on 4 vCPUs (AMD EPYC).", "Our DFT code, r²SCAN single point with band energies, 2 runs (7 atoms, 75 k-points): 8 s (bands at 14 k-points) and 11 s (bands at 50 k-points) on 4 vCPUs (AMD EPYC).", "Our DFT code, HSE06 single point with band energies (7 atoms, 32 k-points, bands at 2 k-points): 21 s on 16 vCPUs (AMD EPYC).", "Our DFT code, r²SCAN single point with band energies (7 atoms, 147 k-points, bands at 4 k-points): 11 s on 4 vCPUs (AMD EPYC).", "Our DFT code, r²SCAN DFPT Γ-point phonons, permittivity and Born charges with their ground state (7 atoms, 75 k-points, further k-points of its own for the field's response): 26 s on 16 vCPUs (AMD EPYC).", "pydefect, finite-size charge corrections, 9 runs: 2 to 4 s each on 4 vCPUs, summing to 26 s.", "Its runs, timed or not, include those on the perfect crystal, and any on an element, but not those behind its hull of competing phases."]}}